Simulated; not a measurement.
{"formula": "Pb(BF4)2", "space_group": "C2/m", "property": "refractive index and optical absorption", "method": {"name": "r²SCAN by independent particles, moved to HSE06's gap, without excitons, local fields, phonons or spin–orbit coupling", "program": "dft", "known_error": "In our tests on 54 crystals with direct gaps over 1.2 eV, it missed the refractive index measured below the gap by 3% on average, while Abbe numbers were about a quarter too high, and absorption near the edge was often only half the measured."}, "notes": ["If p, d or f levels of Pb form a band edge, spin–orbit coupling mixes them, which can brighten a weak or forbidden transition, though not one that parity forbids, and can shrink the spread between polarisations.", "The onsets share the error of HSE06's gap. In our tests on ten halides of Tl or Pb, HSE06 without spin–orbit coupling missed the measured gap by 0.3 eV on average, either way.", "In our tests on five halides of Tl or Pb, HSE06's gap with the coupling was 0.4 to 1.0 eV narrower than the measured one.", "Coordinates of k are in the reciprocal axes of the conventional cell.", "The remaining notes are on the crystal's structure and ground state.", "Without spin–orbit coupling, the gap in r²SCAN of a halide of Tl or Pb is typically about 10% too narrow.", "With spin–orbit coupling a gap in r²SCAN is usually too narrow, so it needn't be nearer the real one than the gap without."], "caution": "Some of these results are doubtful; see the notes after them.", "structure": {"cell": {"a": 12.091, "b": 4.92, "c": 4.676, "beta": 111.8}, "sites": [["Pb", "2a", 0, 0, 0], ["B", "4i", 0.347, 0, 0.3981], ["F", "4i", 0.2238, 0, 0.318], ["F", "4i", 0.4036, 0, 0.7235], ["F", "8j", 0.1177, 0.2665, 0.7154]], "relaxed_in": "r²SCAN", "starting_structure": "a calculated one, made by putting other elements into a structure from the Materials Project or the Crystallography Open Database and relaxing it with the learned potential PET-OMat"}, "values": {"refractive_index_at_long_wavelengths": 1.51, "electronic_permittivity": 2.29, "refractive_index_at_589_nm": 1.52, "refractive_index_at_589_nm_by_polarisation": {"perpendicular to the ab plane": 1.52, "along a": 1.53, "along b": 1.53}, "birefringence_at_long_wavelengths": 0.011, "birefringence_at_589_nm": 0.011, "abbe_number": 75, "onset_of_direct_absorption_at_1_per_μm_eV": 8.01, "onset_above_band_gap_eV": 0.47, "onset_of_direct_absorption_at_10_per_μm_eV": 8.45, "direct_absorption_at_589_nm_per_μm": 0, "efficiency_of_an_ideal_solar_cell_0.5_μm_thick_by_direct_absorption_percent": 0.0}, "ground_state": {"method": "r²SCAN", "program": "dft", "energy_above_hull_meV_per_atom": 0, "magnetic_order": "none"}, "notes_on_the_results": {"notes": ["Every transition is moved up by 1.27 eV, which makes the least direct gap 7.98 eV, as in HSE06. The band gap in HSE06 is 7.54 eV, and without phonons nothing is absorbed between the two.", "The transition across r²SCAN's least direct gap, at the zone-boundary point k = (0, 0, 0.5), is forbidden or nearly so: its Kane energy 2|p|²/m is under 0.01 eV. The first transition at that point whose mean Kane energy is 1 eV or more lies 0.57 eV higher.", "Some polarisation reaches 1 per μm at 7.98 eV, and at 8.42 eV all of them do, a spread of 0.44 eV. The first polarisation lies along c and the last nearly perpendicular to the bc plane, 89° apart.", "Up to 15 eV, the mean ε₂, smoothed by 0.1 eV, has peaks of 2.7 at 9.0 eV, 4.1 at 10.0 eV, 0.99 at 13.0 eV and 0.80 at 14.1 eV.", "Spin–orbit coupling, which is left out, narrows the least direct gap by 0.78 eV, and may move the onsets by as much."]}, "run_times": {"this_property": ["HSE06 single point with band energies (11 atoms, 48 k-points, bands at 3 k-points): 24 s on 16 vCPUs (Intel Xeon).", "r²SCAN single point with independent-particle optics (11 atoms, 128 k-points, 72 bands, k·p interpolation between the k-points): 36 s on 4 vCPUs (Intel Xeon).", "r²SCAN single point with independent-particle optics (11 atoms, 128 k-points, 1 k-point for the optics, 24 empty bands): 15 s on 4 vCPUs (Intel Xeon).", "Together these used 9.8 vCPU-minutes."]}}